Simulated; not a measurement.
{"formula": "BaZnBe2O4", "space_group": "P-62c", "property": "orbital make-up of the electronic states", "method": {"name": "r²SCAN, with Löwdin's projections of the states", "program": "our DFT code", "known_error": "In our tests on 61 crystals, our DFT code and VASP agreed within 0.05 eV on a centre and 1 point on a share nine times in ten, but another choice of orbitals often changes a share by 10 to 60% of itself, and typically moves a centre by 0.1 eV, or by 0.3 for an early metal's d and 0.7 for a metal's p."}, "notes": ["Our DFT code projects the states on free atoms' orbitals, made orthogonal by Löwdin's method, and our own script averages over energy, so counts and shares are approximate.", "A shell's centre is the mean energy of the middle 80% of its filled states, over all its element's atoms, and its marks are the means around their 10% and 90% points. Its count includes its share of the bonds, so a formally empty shell has one too.", "What a shell has below the lowest energy that is counted, as in the 2s bands of N, O and F, is left out, so its count can be short.", "In our tests against measurement (in arXiv:1505.05245 and arXiv:2007.11150), r²SCAN put the d states of Zn and Cd 1.6 to 3.2 eV too high.", "Energies are from the valence-band top, and states are counted down to −12 eV, or −17 for Ba 5p and Zn 3d. A shell may have gaps between its marks, so its centre is a mean and needn't be a level. Weight in a distant band can pull a mark far out, and the centre too.", "The shares of the highest filled and the lowest empty state are means over any states that are degenerate with them. Those within 0.3 eV can differ, since a flatter band nearby can outweigh that state.", "The empty d shell of Ba is projected on for the shares, and not for the counts.", "The d shell of Ba is wide enough to take in part of the neighbours' states, so its weight in the filled states can be too high.", "These states are calculated without spin–orbit coupling, which would split Ba 5p.", "The remaining notes are on the crystal's structure and ground state.", "The gap in r²SCAN is typically 20 to 30% too narrow, by our tests."], "caution": "Some of these results are doubtful; see the notes after them.", "structure": {"cell": {"a": 4.922, "c": 9.194}, "sites": [["Ba", "2c", "1/3", "2/3", 0.25], ["Zn", "2a", 0, 0, 0], ["Be", "4f", "1/3", "2/3", 0.574], ["O", "2d", "2/3", "1/3", 0.25], ["O", "6g", 0.3806, 0, 0]], "relaxed_in": "r²SCAN", "starting_structure": "a calculated one, made by putting other elements into a structure from the Materials Project or the Crystallography Open Database and relaxing it with the learned potential PET-OMat"}, "values": {"filled_shells": {"Ba 5p": {"electrons_per_atom": 5.8, "centre_eV": -10.52, "lower_mark_eV": -10.8, "upper_mark_eV": -8.7}, "Zn 3d": {"electrons_per_atom": 9.9, "centre_eV": -5.28, "lower_mark_eV": -6.0, "upper_mark_eV": -2.9}, "O 2p": {"electrons_per_atom": 5.2, "centre_eV": -2.3, "lower_mark_eV": -5.3, "upper_mark_eV": -0.6}}, "shares_within_0.3_eV_of_the_valence_band_top_percent": {"O 2p": 90, "Zn 3d": 6, "Ba 5d": 1, "the rest": 2}, "shares_within_0.3_eV_of_the_conduction_band_bottom_percent": {"O 2p": 17, "Ba 5d": 10, "Zn 3d": 2, "the rest": 71}, "shares_of_the_highest_filled_state_percent": {"O 2p": 92, "Zn 3d": 6, "the rest": 2}, "shares_of_the_lowest_empty_state_percent": {"O 2p": 15, "Ba 5d": 7, "Zn 3d": 2, "the rest": 76}}, "ground_state": {"method": "r²SCAN", "program": "our DFT code", "energy_above_hull_meV_per_atom": 41, "magnetic_order": "none"}, "notes_on_the_results": {"notes": ["The highest energy at which Ba 5p holds most of the states is −10.04 eV, and the next band begins 3.80 eV above that.", "The rest of the states lies in shells that aren't named, such as most elements' outer s, or in no orbital, as between the atoms. At the conduction-band bottom it is so large that the named shells are a poor description. Most metals' empty p shells aren't projected on, so their neighbours' counts and shares take in part of that weight."]}, "run_times": {"this_property": ["Our DFT code, r²SCAN single point with density of states, 2 runs (16 atoms, 108 k-points, 1,014-point k-mesh for the density of states): 10 to 14 s each on 16 vCPUs.", "Of these, the runs added for the analysis of the shells (methods run: r²SCAN) used 3.7 vCPU-minutes.", "Of these, the runs added for the analysis of the band edges (methods run: r²SCAN) used 2.7 vCPU-minutes.", "A calculation may also rest on runs that weren't added for it."]}}